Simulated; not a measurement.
{"formula": "Ta3Nb8Pt2", "space_group": "P-1", "property": "Bader charges", "method": {"name": "r²SCAN, with Bader's analysis of the density", "program": "our DFT code", "known_error": "In our tests on over 100 crystals, our DFT code's and VASP's mean charges of an element differed by 0.01 e in the median, and by about 0.3 e at most, in perchlorates, where our DFT code's match a calculation with all the electrons."}, "notes": ["Sites are numbered by element in the order of the structure's list, and are given only where an element's atoms differ by 0.05 e or more.", "A Bader charge is not an oxidation state: in a salt it's usually smaller, and in an alloy it also counts how the atoms share the space.", "Our own script averages the atoms' charges, and gives any maximum of the density on a bond between two like atoms of a non-metal or metalloid to those atoms.", "Electrons between the atoms, as in an electride, count as an atom's unless the density has a maximum there.", "The values leave out spin–orbit coupling."], "values": {"mean_charges_e": {"Ta": 0.27, "Nb": 0.32, "Pt": -1.69}, "charges_of_unlike_sites_e": {"Ta1": 0.39, "Ta2": 0.21, "Nb1": 0.33, "Nb2": 0.29, "Nb3": 0.26, "Nb4": 0.4}, "mean_basin_volumes_Å3": {"Ta": 17.2, "Nb": 16.3, "Pt": 22.4}}, "structure": {"cell": {"a": 5.414, "b": 7.089, "c": 7.164, "alpha": 61.78, "beta": 69.56, "gamma": 77.62}, "sites": [["Ta", "1a", 0, 0, 0], ["Ta", "2i", 0.2206, 0.46, 0.6145], ["Nb", "2i", 0.0859, 0.1532, 0.5361], ["Nb", "2i", 0.1563, 0.3036, 0.0781], ["Nb", "2i", 0.3119, 0.6168, 0.1543], ["Nb", "2i", 0.3753, 0.7641, 0.6962], ["Pt", "2i", 0.4608, 0.9185, 0.2419]], "relaxed_in": "r²SCAN", "starting_structure": "a calculated one from the Alexandria database"}, "ground_state": {"method": "r²SCAN", "program": "our DFT code", "energy_above_hull_meV_per_atom": 75, "magnetic_order": "none"}, "run_times": {"this_property": ["Our DFT code, r²SCAN single point with Bader charges (13 atoms, 441 k-points): 50 s on 16 vCPUs (Intel Xeon)."]}}